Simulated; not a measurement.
{"subject": "Segregation of C as an interstitial to the (113) twin boundary of TiSi2 (C54)", "series": ["Guests as interstitials at the (113) twin boundary of TiSi2 (C54), in which the guest changes", "C as an interstitial at the grain boundaries of TiSi2 (C54), in which the boundary changes"], "method": "Plane-wave PAW r²SCAN, at a cutoff of 390 eV, with no spin–orbit coupling, zero-point energy or entropy. The periodic cell has 144 sites and one guest for every 0.72 nm² of the boundary, 8.3 Å from its images. Its size is fixed, and its second boundary, whose atoms are held, is 14.3 Å away. The learned potential PET-MAD proposed forms at the boundary from 66 starts. r²SCAN relaxed 6 of those forms, mostly the likeliest to be lowest. The perfect crystal, in a cell of 96 sites, was searched likewise. Throughout, the perfect crystal included, the guest is an added atom. It may prefer another sort of site, which isn't compared here. A guest beside a vacancy wasn't tried, and a large one may lie lower there. Relaxations ran to 0.015 eV/Å, looser than the program's default, on 5 k-points with a Gaussian smearing of 0.25 eV. Each energy is a single point on 28 k-points, at a smearing of 0.15 eV, with a search for lower electronic states, extrapolated to no smearing. In those the program solves a few k-points and interpolates to the rest, which isn't its default, and the search's trials take a coarser mesh. The other cells' meshes are about as dense. The other methods are such single points on r²SCAN's lowest structures, scaled to their own volume of TiSi2: PBEsol (390 eV, lengths × 0.996) and RPBE (390 eV, lengths × 1.0114). Neighbours are an element's atoms up to 1.25 times as far as its nearest. A segregation energy is a form's energy less that of the guest's lowest form in the perfect crystal, so a negative one means that the boundary binds it. Whether the guest would dissolve or precipitate isn't tested.", "known_errors": "In our tests on 6 cases in conducting compounds, twice the area moved the lowest segregation energy by 0.03 eV on average (3% of the mean size, and at most 0.05 eV), and the change in the work of separation by 0.02 eV on average (2% of the mean size, and at most 0.03 eV). Harder searches on other potentials found a form over 0.05 eV lower, in the bulk or at the boundary, in 1 of 20 random cases, and on the faces in 1 of 20. The wider cells were of NiAl, RuAl and TiN, the searches were in those, ZrN and TaN, and neither had a silicide or an antisite. An added guest in a conducting compound has many forms. ", "lab_check": "Too few measurements could be compared to pass or fail our segregation energies in conducting compounds. Against the only one, a loosely measured free energy in NiAl, r²SCAN bound the guest too strongly, by 438% of the measured size.", "clean_boundary": {"method": "r²SCAN", "crystal": "C54", "disorientation_deg": 68.98, "energy_J_m2": 1.369, "excess_volume_A": 0.21, "work_of_separation_J_m2": 2.84, "roomiest_hole_radius_A": 2.13, "roomiest_hole_radius_in_the_bulk_A": 1.74, "repeat_in_coincidence_cells": 1, "found_by": "A search of 7,218 trials on interatomic potentials, ranked by the learned PET-MAD, varied the grains' slide, the boundary's number of atoms and its repeat, at the crystal's composition. r²SCAN relaxed the lowest candidates, and this is the lowest of those that ended soundly, or the simplest that ties with it. Another form lies within 3% of its energy."}, "in_the_perfect_crystal": [{"form": "interstitial", "r²SCAN": {"nearest_site_of_the_clean_cell_A": 1.63, "guest_to_neighbours_A": {"Si": [1.92, 1.92, 2.01, 2.01], "Ti": [2.51, 2.51, 2.57, 2.58]}, "guest_Voronoi_volume_A3": 8.9, "largest_move_of_the_host_A": 0.31, "guest_Bader_charge_e": -2.71}}, {"form": "interstitial", "r²SCAN": {"nearest_site_of_the_clean_cell_A": 1.44, "guest_to_neighbours_A": {"Si": [1.78, 1.78], "Ti": [1.89, 2.27, 2.27]}, "guest_Voronoi_volume_A3": 9.2, "largest_move_of_the_host_A": 0.36, "guest_Bader_charge_e": -2.46, "above_the_lowest_eV": 0.48}}], "at_the_boundary": [{"form": "interstitial, 0.5 Å from the plane", "such_places_per_nm2": 2.79, "r²SCAN": {"nearest_site_of_the_clean_cell_A": 1.73, "guest_to_neighbours_A": {"Si": [1.88, 1.98], "Ti": [2.03, 2.07, 2.3]}, "guest_Voronoi_volume_A3": 9.6, "largest_move_of_the_host_A": 0.17, "guest_Bader_charge_e": -2.25, "segregation_energy_eV": -1.82}}, {"form": "interstitial, 0.4 Å from the plane", "such_places_per_nm2": 2.79, "r²SCAN": {"nearest_site_of_the_clean_cell_A": 1.47, "guest_to_neighbours_A": {"Si": [1.85, 2.15], "Ti": [1.99, 2.18, 2.21]}, "guest_Voronoi_volume_A3": 10.5, "largest_move_of_the_host_A": 0.4, "guest_Bader_charge_e": -2.03, "segregation_energy_eV": -1.35}}, {"form": "interstitial, 0.4 Å from the plane", "such_places_per_nm2": 2.79, "r²SCAN": {"nearest_site_of_the_clean_cell_A": 1.53, "guest_to_neighbours_A": {"Si": [1.84, 1.84, 1.89], "Ti": [2.04, 2.1]}, "guest_Voronoi_volume_A3": 9.0, "largest_move_of_the_host_A": 0.36, "guest_Bader_charge_e": -2.72, "segregation_energy_eV": -1.15}}, {"form": "interstitial, 1.3 Å from the plane", "such_places_per_nm2": 2.79, "r²SCAN": {"nearest_site_of_the_clean_cell_A": 1.58, "guest_to_neighbours_A": {"Si": [1.92, 1.98, 2.02], "Ti": [2.37, 2.47, 2.55, 2.59, 2.81]}, "guest_Voronoi_volume_A3": 10.1, "largest_move_of_the_host_A": 0.36, "guest_Bader_charge_e": -2.47, "segregation_energy_eV": -0.97}}, {"form": "interstitial, on the plane", "such_places_per_nm2": 2.79, "r²SCAN": {"nearest_site_of_the_clean_cell_A": 1.16, "guest_to_neighbours_A": {"Si": [1.8, 1.85], "Ti": [2.0, 2.29, 2.32]}, "guest_Voronoi_volume_A3": 10.5, "largest_move_of_the_host_A": 0.88, "guest_Bader_charge_e": -2.4, "segregation_energy_eV": -0.9}}, {"form": "interstitial, 0.8 Å from the plane", "such_places_per_nm2": 2.79, "r²SCAN": {"nearest_site_of_the_clean_cell_A": 1.58, "guest_to_neighbours_A": {"Si": [1.89, 1.99, 2.03, 2.13], "Ti": [2.43, 2.46, 2.7]}, "guest_Voronoi_volume_A3": 9.9, "largest_move_of_the_host_A": 1.02, "guest_Bader_charge_e": -2.55, "segregation_energy_eV": -0.72}}], "lowest_form": {"segregation_energy_eV": {"r²SCAN": -1.82, "PBEsol": -1.82, "RPBE": -1.78}, "agreement": "The methods agree on the sign. In r²SCAN, PBEsol and RPBE the boundary binds the guest. They span 0.04 eV, or 2% of the largest."}, "cohesion": {"method": "The cell is parted at a weak cut, though not the weakest, by 13 Å of vacuum, with a dipole correction, and relaxed. The change in the work of separation is the guest's energy on the faces less that in its lowest form at the boundary (Rice and Wang's measure), so a positive one strengthens it and a negative one embrittles it. This is ideal brittle parting, with no plasticity, and it matters only as far as the guest gathers there. r²SCAN relaxed 4 of the potential's forms on the faces.", "lab_check": "Too few measurements could be compared to pass or fail our changes to cohesion in conducting compounds. r²SCAN had the right sign for 0 of 2 guests that mechanical tests find to strengthen NiAl's boundaries, or for 2 of 2 with the guest left where the cut finds it. No other compound was checked.", "doubts": ["Some of these results are doubtful; see the notes after them."], "with_the_guest_in_its_lowest_form_on_or_just_under_either_face": {"form": "added, in the outermost plane of a face that ends in Si", "r²SCAN": {"guest_to_neighbours_A": {"Si": [1.89, 2.03], "Ti": [2.0, 2.17, 2.28]}, "largest_move_of_the_host_A": 1.94, "guest_Bader_charge_e": -2.33, "change_in_work_function_eV": 0.1, "segregation_energy_eV": -2.17}, "change_in_work_of_separation_eV_per_guest": {"r²SCAN": -0.35, "PBEsol": -0.28, "RPBE": -0.33}, "at_this_coverage": {"r²SCAN": {"J_m2": -0.08, "percent_of_the_clean_work": -2.8}}, "agreement": "The methods agree on the sign. In r²SCAN, PBEsol and RPBE it lowers the work of this parting, which may not be the easiest. They span 0.07 eV, or 20% of the largest."}, "with_the_guest_left_where_that_cut_finds_it": "the same form", "notes_on_the_results": {"doubts": ["A form that counts on the faces moves three or more of the host's atoms by over 0.6 Å in this narrow cell, so its energy may depend on the coverage. ", "So its faces are metastable, and the value of a guest that disturbs them is unsure by up to about 0.5 eV."]}}, "structure": {"about": "The lowest form at the boundary, relaxed in r²SCAN, in Å, from the guest outwards. The boundary is normal to z.", "cell": [[9.515, 0.0, 0.0], [3.6, 7.522, 0.0], [0.0, 0.0, 28.52]], "atoms": "C 0.00 0.00 0.00; Si -1.49 0.52 -1.03; Si 1.03 1.61 0.54; Ti 0.96 -0.52 -1.71; Ti -1.28 0.58 1.53; Ti -0.13 -2.14 0.82; Si 1.16 -0.57 2.37; Si 2.31 -1.36 0.31; Si -2.58 -1.39 0.35; Si -1.38 2.86 0.15; Si -1.31 -1.78 -2.39; Si 1.05 1.81 -2.69; Si 3.41 0.46 -0.99; Si -1.33 -1.72 3.04; Si -1.19 2.85 -2.12; Ti -1.38 0.64 -3.46; Ti 1.06 1.81 3.22; Ti 3.51 0.59 1.48; Si -1.36 2.95 2.56; Si -3.74 1.74 0.49; Ti -3.76 -0.53 -1.69; Ti 2.19 -3.56 -0.98; Si -1.28 0.62 4.07; Si 0.97 -2.75 -3.18; Si -3.71 -0.56 2.32; Si 1.04 -0.47 -4.26; Si 3.39 2.88 0.13; Si 2.25 -3.53 1.66; Ti -2.55 -3.61 -0.98; Si 3.51 -1.77 -2.29; Si -2.51 -3.53 1.67; Ti 3.40 0.64 -3.43; Ti 1.06 -2.82 3.85; Si 3.42 -1.72 3.06; Si -3.74 1.81 -2.64; Si 1.02 -0.47 4.84; Si 3.52 2.86 -2.13; Si 3.40 2.94 2.55; Ti -3.70 1.81 3.20; Si 3.47 0.63 4.03; Si -1.42 -1.57 -4.97; Si -0.14 2.43 -4.82; Ti -4.89 -2.29 0.90; Si -3.78 -2.73 -3.17; Si -3.73 -0.47 -4.23; Ti 2.20 3.60 -4.06; Si -0.16 2.44 5.39; Ti -1.33 -1.61 5.59; Ti -2.56 3.60 -4.03; Ti -3.70 -2.81 3.85; Si -3.73 -0.47 4.82; Si 2.16 1.34 -5.58; Si 3.34 -1.57 -4.93; Si 2.27 3.55 4.67; Si -2.61 1.34 -5.58; Si -2.49 3.55 4.67; Ti -0.20 0.19 -6.37; Ti 0.99 -2.73 -5.76; Ti 2.25 1.29 6.17; Ti 3.42 -1.61 5.60; Ti -2.51 1.29 6.18; Si -0.12 0.15 6.97; Si 1.06 -2.77 6.39; Si 4.62 2.42 -4.81; Ti -3.77 -2.73 -5.75; Si 4.61 2.44 5.38; Si 2.21 -0.97 -7.13; Si -2.55 -0.97 -7.13; Si -0.22 2.54 -7.33; Ti 4.56 0.18 -6.36; Si 2.23 3.65 -6.58; Si -3.70 -2.77 6.39; Si -2.53 3.65 -6.57; Si 2.20 -0.97 7.72; Si -0.23 -2.07 -7.90; Si -2.56 -0.97 7.71; Ti -0.14 2.50 7.93; Si 2.22 3.65 7.16; Si 4.65 0.15 6.96; Si -2.54 3.65 7.16; Ti 2.18 1.39 -8.12; Ti -2.58 1.39 -8.12; Ti -0.16 -2.11 8.53; Si -0.17 0.25 -8.91; Si 4.54 2.54 -7.33; Si 2.27 1.34 8.71; Si -2.49 1.34 8.72; Si -0.19 0.26 9.48; Ti 4.62 2.50 7.92; Ti 2.17 -3.23 -8.69; Si -4.99 -2.07 -7.90; Ti -2.59 -3.23 -8.70; Si 2.16 -0.86 -9.62; Si -2.60 -0.86 -9.62; Si 4.59 0.24 -8.90; Ti -4.92 -2.11 8.53; Si -1.35 3.15 -9.48; Si 2.24 -3.27 9.34; Si -2.52 -3.27 9.34; Si 0.96 2.06 -10.25; Si 4.57 0.26 9.48; Ti 2.24 -0.93 10.25; Si 3.41 3.15 -9.47; Ti -2.52 -0.93 10.25; Si -1.37 3.14 10.05; Ti -0.23 -2.02 -10.44; Si 3.39 3.14 10.05; Ti 1.04 2.04 10.85; Ti -1.39 0.87 -11.07; Si -0.15 -2.12 11.10; Ti 3.37 0.87 -11.07; Ti -3.72 2.04 10.85; Ti -4.99 -2.02 -10.44; Si -1.37 0.88 11.64; Si 1.02 -0.26 -11.73; Si 2.16 -3.11 -11.23; Si 5.71 2.06 -10.25; Si -2.60 -3.11 -11.23; Si 3.39 0.88 11.64; Si 0.88 -0.19 12.14; Si -3.73 -0.26 -11.73; Si -4.91 -2.12 11.10; Si -1.40 3.24 -11.98; Si 2.09 -3.07 11.99; Si -2.67 -3.07 11.99; Si -3.88 -0.19 12.14; Si -1.42 -1.31 -12.61; Si 3.36 3.24 -11.98; Ti 0.92 2.11 -12.78; Ti -1.32 3.21 12.58; Si 3.34 -1.31 -12.61; Ti -1.37 -1.26 13.28; Ti 3.43 3.21 12.58; Si 1.02 2.26 13.28; Ti 0.97 -2.57 -13.41; Ti 3.39 -1.26 13.28; Si -1.35 0.94 -13.75; Ti 5.68 2.11 -12.78; Si 1.08 -0.15 -14.12; Ti -3.79 -2.57 -13.41; Si 3.40 0.94 -13.75; Si -1.43 -3.46 -13.94; Si -3.68 -0.15 -14.12; Si 5.78 2.26 13.28; Si -6.19 -3.46 -13.94"}, "run_times": ["relaxations with the learned potential PET-MAD, which propose the guest's sites, 3 runs (96 to 144 atoms): 152 to 405 s each on 16 vCPUs (AMD EPYC).", "r²SCAN relaxation, 25 runs (96 to 145 atoms): 55 to 688 s each on 8 vCPUs (AMD EPYC, Intel Xeon).", "r²SCAN single point, with a search for lower electronic states, in the DFT code, 3 runs (96 to 97 atoms): 285 to 425 s each on 8 vCPUs (AMD EPYC).", "PBEsol stresses of the perfect crystal, for its lattice, in the DFT code (6 atoms): 76 s on 16 vCPUs (AMD EPYC).", "PBEsol single point, with a search for lower electronic states, in the DFT code, 2 runs (96 to 97 atoms): 188 to 196 s each on 8 vCPUs (AMD EPYC).", "RPBE stresses of the perfect crystal, for its lattice, in the DFT code (6 atoms): 59 s on 16 vCPUs (AMD EPYC).", "RPBE single point, with a search for lower electronic states, in the DFT code, 2 runs (96 to 97 atoms): 189 to 193 s each on 8 vCPUs (AMD EPYC).", "r²SCAN single point, with a search for lower electronic states, in the DFT code, 4 runs (144 to 145 atoms): 30 to 56 s each on one H200.", "r²SCAN single point, with a search for lower electronic states, in the DFT code, 6 runs (145 atoms): 465 to 575 s each on 16 vCPUs (AMD EPYC).", "PBEsol single point, with a search for lower electronic states, in the DFT code, 2 runs (144 to 145 atoms): 270 to 280 s each on 16 vCPUs (AMD EPYC).", "RPBE single point, with a search for lower electronic states, in the DFT code, 2 runs (144 to 145 atoms): 282 to 349 s each on 16 vCPUs (AMD EPYC).", "PBEsol single point, with a search for lower electronic states, in the DFT code, 2 runs (144 to 145 atoms): 25 to 31 s each on one H200.", "RPBE single point, with a search for lower electronic states, in the DFT code, 2 runs (144 to 145 atoms): 23 to 28 s each on one H200."]}